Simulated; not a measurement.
{"material": "amorphous Al₅₂Hf₄₈ oxide", "family": "amorphous high-κ oxides", "design": {"base": "Hf", "second": "Al", "second_percent": 52, "third": null, "third_percent": 0, "fourth": null, "fourth_percent": 0, "nitrogen": 0}, "nominal_atomic_percent": {"Al": 18.98, "Hf": 17.52, "O": 63.5}, "method": "One cell of this glass, which learned potentials quenched from the melt and DFT then relaxed. One cell's values scatter about the glass's. Springs kept the hot anions from pairing. So fast a quench leaves more disorder than a real glass has, and the composition may really crystallise or unmix. VASP then calculated the cells in r²SCAN+rVV10 at one k-point, without spin. A cell counts as relaxed if no force is over 0.15 eV/Å. A learned potential proposes how the ions follow a strain or a field, and directions in which it slides are pinned. That can leave one cell's modulus a fifth too high. The moduli are Voigt's averages, an upper bound. Neighbours are counted within 1.32 times the cation's usual distance to its three nearest anions, and their means are over the cations. The mean bond length averages each kind of bond's median. The formation energy is from the elements' crystals and molecules, whose runs had their own cutoff and k-meshes, with no correction. The electrons' responses are plain r²SCAN's. The spectrum is of independent electrons on a finer mesh, with the empty bands raised by HSE06's shift. Tauc's line is fitted where α is 30,000 to 200,000 per cm, and no gap is given where it ends well below the cells' lowest transitions. The index is at 633 nm, from ε∞ in a finite field, with that spectrum's dispersion.", "check_against_measurements": {"summary": "Against measurements on dense films and bulk glasses of oxides and oxynitrides, this method's mean error, and its root-mean-square error in a change, were: density 1% low and 5% (45 cases); Young's modulus 18% low and 21% (29 cases); index 1% high and 3% (34 cases); dielectric constant κ 3% low and 37% (76 cases); Tauc gap 13% low and 23% (31 cases, and 1 with no value). Over amorphous materials of all sorts, they were 1% high and 2% for 50 bond lengths, and 1% high and 13% for 53 coordination numbers. No formation energy or thermal conductivity was compared.", "properties": {"density": {"bar": "met", "least_change_taken_as_resolved": "12%"}, "Young's modulus": {"bar": "missed, with an error in a change of 21% (23% among films), against a bar of 11% and 64% for predicting no change", "least_change_taken_as_resolved": "26%"}, "refractive index": {"bar": "missed, with an error in a change of 4.1% among films, against a bar of 3.5% and 19% for predicting no change", "least_change_taken_as_resolved": "7%"}, "dielectric constant κ": {"bar": "missed, with an error in a change of 37% (45% among films), against a bar of 15% and 90% for predicting no change", "least_change_taken_as_resolved": "57%"}, "Tauc gap": {"bar": "missed, with an error in a change of 23%, against a bar of 9% and 39% for predicting no change", "least_change_taken_as_resolved": "26%"}, "mean bond length": {"bar": "missed, with an error in a change of 2.7% among films, against a bar of 2% and 22% for predicting no change", "least_change_taken_as_resolved": "4%"}, "mean coordination number": {"bar": "missed, with an error in a change of 13% (15% among films), against a bar of 10% and 69% for predicting no change", "least_change_taken_as_resolved": "17%"}}}, "atoms_in_the_cell": {"Al": 18, "Hf": 17, "O": 61}, "density_g_per_cm3": 6.75, "youngs_modulus_gpa": 168.041, "mean_coordination": 5.6, "mean_bond_length_angstrom": 1.999, "formation_energy_ev_per_atom": -3.477, "static_dielectric_constant": 13.879, "refractive_index": 1.905, "tauc_gap_ev": 5.651, "bulk_modulus_gpa": 124.741, "shear_modulus_gpa": 65.873, "electronic_dielectric_constant": 3.546, "hse06_gap_between_levels_at_gamma_ev": 5.32, "failures": [], "structure_from_the_learned_potential": {"cubic_cell_side_angstrom": 10.369, "positions_angstrom": {"Al": [[9.09, 7.95, 8.901], [2.007, 7.374, 4.252], [3.611, 7.414, 10.035], [10.065, 8.797, 4.953], [0.983, 5.39, 10.08], [4.696, 7.422, 5.221], [3.796, 5.934, 2.617], [1.219, 2.622, 8.487], [8.246, 9.808, 0.334], [8.84, 6.549, 1.028], [8.831, 2.184, 0.669], [6.136, 9.911, 4.957], [7.35, 8.172, 3.028], [3.148, 9.505, 5.961], [0.341, 1.122, 2.094], [7.276, 5.069, 3.319], [9.861, 10.182, 7.792], [4.942, 3.544, 3.69]], "Hf": [[3.215, 0.009, 9.625], [8.651, 4.602, 8.724], [5.834, 5.379, 0.25], [2.377, 4.555, 5.393], [0.806, 4.414, 2.53], [7.712, 7.304, 6.038], [1.166, 6.894, 7.506], [3.861, 1.737, 6.607], [6.088, 9.213, 8.023], [5.961, 0.701, 1.871], [9.555, 4.834, 5.304], [0.543, 1.618, 5.617], [6.049, 2.293, 9.288], [3.255, 2.697, 1.107], [2.721, 9.256, 2.45], [8.175, 2.233, 3.875], [4.958, 5.086, 7.477]], "O": [[4.706, 0.383, 5.445], [6.667, 3.565, 4.219], [2.115, 6.59, 9.368], [7.892, 5.406, 0.091], [9.98, 1.142, 3.691], [9.927, 10.186, 6.022], [7.547, 6.593, 2.226], [0.141, 1.422, 7.817], [4.621, 8.846, 9.401], [4.129, 3.413, 5.297], [8.425, 9.777, 8.806], [5.495, 5.055, 2.702], [6.513, 4.346, 8.727], [7.589, 2.303, 1.906], [2.546, 8.881, 0.401], [2.014, 2.837, 6.851], [0.718, 5.119, 6.606], [4.539, 1.233, 0.176], [8.907, 8.117, 0.291], [0.032, 5.8, 1.227], [4.829, 6.254, 9.087], [9.76, 7.409, 6.174], [3.599, 6.16, 4.502], [6.918, 0.675, 0.025], [2.072, 0.882, 1.942], [9.035, 4.24, 3.25], [5.676, 0.84, 7.935], [9.915, 6.309, 8.962], [5.811, 6.255, 6.098], [4.438, 6.624, 1.063], [9.097, 2.851, 5.636], [3.092, 5.612, 7.028], [0.947, 5.824, 4.181], [0.943, 8.781, 3.709], [6.033, 8.189, 4.25], [4.572, 9.746, 2.207], [8.534, 8.49, 4.228], [0.982, 3.341, 4.417], [4.958, 3.629, 0.302], [3.019, 4.242, 2.936], [8.199, 2.709, 9.491], [7.466, 7.556, 8.14], [3.018, 0.081, 7.656], [2.504, 7.17, 2.499], [0.291, 3.971, 9.124], [9.569, 0.528, 0.841], [2.037, 4.327, 0.744], [4.656, 2.207, 2.59], [0.291, 8.69, 8.328], [7.997, 5.968, 4.607], [2.238, 0.641, 5.366], [4.613, 8.503, 6.68], [4.558, 3.088, 7.944], [7.127, 9.344, 6.291], [10.351, 2.786, 1.503], [1.918, 8.048, 6.081], [7.271, 9.403, 1.811], [6.855, 0.697, 3.863], [8.352, 5.228, 6.91], [3.46, 8.634, 4.366], [2.25, 1.903, 9.729]]}}, "structure_relaxed_by_dft": {"cubic_cell_side_angstrom": 10.342, "positions_angstrom": {"Al": [[9.072, 7.926, 8.868], [1.998, 7.349, 4.24], [3.606, 7.407, 10.008], [10.035, 8.768, 4.946], [0.981, 5.389, 10.059], [4.676, 7.397, 5.219], [3.785, 5.913, 2.602], [1.22, 2.624, 8.467], [8.226, 9.781, 0.328], [8.816, 6.534, 1.03], [8.832, 2.191, 0.655], [6.116, 9.875, 4.951], [7.323, 8.147, 3.02], [3.148, 9.485, 5.95], [0.348, 1.107, 2.085], [7.256, 5.039, 3.296], [9.831, 10.162, 7.766], [4.918, 3.527, 3.683]], "Hf": [[3.193, 0.017, 9.611], [8.625, 4.588, 8.692], [5.831, 5.381, 0.265], [2.366, 4.537, 5.388], [0.808, 4.411, 2.524], [7.674, 7.27, 6.024], [1.169, 6.862, 7.477], [3.863, 1.735, 6.595], [6.112, 9.218, 8.033], [5.941, 0.685, 1.852], [9.521, 4.825, 5.279], [0.539, 1.618, 5.602], [6.025, 2.3, 9.264], [3.257, 2.7, 1.111], [2.709, 9.218, 2.446], [8.151, 2.211, 3.859], [4.928, 5.07, 7.473]], "O": [[4.694, 0.391, 5.422], [6.646, 3.543, 4.2], [2.114, 6.579, 9.344], [7.892, 5.372, 0.099], [9.957, 1.134, 3.678], [9.894, 10.162, 6.003], [7.502, 6.573, 2.206], [0.145, 1.425, 7.794], [4.612, 8.839, 9.376], [4.136, 3.421, 5.308], [8.395, 9.744, 8.768], [5.478, 5.032, 2.682], [6.494, 4.354, 8.707], [7.574, 2.288, 1.88], [2.533, 8.844, 0.395], [2.012, 2.837, 6.837], [0.702, 5.082, 6.597], [4.533, 1.237, 0.177], [8.886, 8.095, 0.284], [0.031, 5.796, 1.231], [4.804, 6.241, 9.076], [9.733, 7.372, 6.156], [3.588, 6.138, 4.487], [6.883, 0.646, 10.333], [2.079, 0.865, 1.922], [9.006, 4.222, 3.228], [5.661, 0.869, 7.888], [9.893, 6.287, 8.932], [5.786, 6.226, 6.084], [4.439, 6.634, 1.071], [9.062, 2.833, 5.618], [3.071, 5.631, 7.008], [0.945, 5.811, 4.18], [0.936, 8.765, 3.697], [6.017, 8.158, 4.244], [4.565, 9.692, 2.191], [8.51, 8.459, 4.214], [0.971, 3.339, 4.403], [4.935, 3.641, 0.303], [3.026, 4.209, 2.942], [8.178, 2.695, 9.456], [7.442, 7.521, 8.14], [3.011, 0.076, 7.645], [2.479, 7.129, 2.484], [0.291, 3.961, 9.122], [9.55, 0.53, 0.827], [2.046, 4.348, 0.755], [4.646, 2.186, 2.59], [0.293, 8.671, 8.296], [7.961, 5.95, 4.578], [2.238, 0.647, 5.353], [4.616, 8.494, 6.663], [4.514, 3.093, 7.962], [7.111, 9.316, 6.283], [0.004, 2.776, 1.505], [1.904, 8.034, 6.052], [7.257, 9.371, 1.798], [6.84, 0.677, 3.849], [8.313, 5.223, 6.88], [3.457, 8.604, 4.352], [2.249, 1.915, 9.708]]}}, "run_times": ["melt and quench on the learned potential PET-MAD-S 1.6, 6 runs (96 to 104 atoms): 3,528 to 4,464 s each on 4 vCPUs (Intel Xeon).", "r²SCAN+rVV10 relaxation in VASP, 6 runs (96 to 104 atoms): 186 to 567 s each on 16 vCPUs (AMD EPYC, Intel Xeon).", "r²SCAN response to a field in VASP, 4 runs (96 to 104 atoms): 713 to 1,488 s each on 16 vCPUs (AMD EPYC, Intel Xeon).", "r²SCAN+rVV10 force constants in VASP, 4 runs (96 to 104 atoms): 436 to 509 s each on 16 vCPUs (Intel Xeon).", "r²SCAN+rVV10 elastic constants in VASP, 6 runs (96 to 104 atoms): 634 to 1,159 s each on 16 vCPUs (AMD EPYC, Intel Xeon).", "HSE06 levels in VASP, 4 runs (96 to 104 atoms): 112 to 188 s each on 16 vCPUs (AMD EPYC, Intel Xeon).", "r²SCAN optical spectrum in VASP, 4 runs (96 to 104 atoms): 431 to 825 s each on 16 vCPUs (AMD EPYC, Intel Xeon)."]}